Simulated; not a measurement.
{"series": "Guests making the same hops into vacancies of amorphous Ta₅₀Si₂₀N₃₀, in which only the guest changes", "guest": "Si", "host": "amorphous Ta₅₀Si₂₀N₃₀", "what": "One Si atom on a site of Ta, hopping into a vacancy of that site's element beside it. A real glass needn't diffuse by vacancies, which can close up, above all when it's warm.", "method": "Plane-wave PAW DFT in our DFT code, in neutral cells at the host's own lattice, with a Gaussian smearing of 0.1 eV and no vibrational terms. r²SCAN relaxed the atoms to about 0.025 eV/Å, and ran climbing-image elastic bands to 0.06, at the one k-point (¼, ¼, ¼) and without the program's default test that a top has only one unstable direction. Its energies are single points with a search for lower electronic states, on a shifted 2×2×2 mesh, with a smooth cutoff centred on 510 eV, and are extrapolated to no smearing. PBEsol and RPBE have the same structures, scaled to the host's volume in that functional, with no relaxation or search of their own, so a very low barrier can come out negative. They start from r²SCAN's state, or for a foreign guest from V to Ni afresh, with a moment on it.", "search": "The learned potential PET-MAD-S 1.6 tried 24 random vacancies, each with up to three of its nearest like atoms. 23 stayed open at both ends of a hop with a barrier, and each took its easiest such hop. r²SCAN ran 12 of them for the host's own atom, and these are among those that it confirmed. So they aren't a fair sample of all its sites, and probably favour that atom over a guest. A guest starts from that atom's band. The potential also relaxed three bowed paths for it, and r²SCAN ran the lowest that went another way, if that was about as low. Other neighbours' hops, and the vacancy's way back round the guest, weren't tried.", "definitions": "The substitution energy is that of exchanging a host atom for the guest, with both elements as reservoirs. It and the binding count from any lower state to which the host relaxed once its atom was put back (host_settled_by_eV). A vacancy's formation energy is against its own element too. The binding is positive where the guest makes the vacancy cheaper to form. The barrier is the path's top over its start. The activation over the host's own atom is the guest's barrier, less that atom's on the same hop and less the binding. An element's reference is its crystal, relaxed in each functional: diamond-type Si; body-centred cubic Ta. A rate is (kT/h) exp(−barrier/kT), with that prefactor assumed, for a guest that is already at the start. It ignores the hop back, and so is no rate of diffusion. Neighbours lie within 0.45 Å of the sum of the two covalent radii. Charges and volumes are Bader's, and are null where the program warned of unstable basins at or beside the guest, and for Be, whose charges proved erratic. Moments are Hirshfeld's, and in a host that is otherwise no magnet a small one on the cell alone may be an artefact. atoms_near lists those within 3.6 Å of the guest, by their x, y and z from it in Å. band is at the one k-point, and gives each image's distance of the guest from its start in Å, and its energy in eV. Of the other bands, an unfinished one was usually stopped as too high, so its top is no saddle, and one to no well ends under 0.05 eV below its top. band's_warnings are the program's own codes. estimated_change_at_a_relaxed_volume_eV comes from the pressures and the bulk modulus, and isn't included in any value.", "lab_check": "This sort of host hasn't been checked. In metallic glasses, changes between guests in the main method's mean activation over the host's own atom missed those in measured activation energies of diffusion by 105% of their size.", "known_errors": "Sites differ, and one guest's barriers in one host scatter by a median 60% of their mean. A missed path leaves a barrier too high. Twice as many bowed paths from another seed moved 48 barriers by a mean of 0.000 eV (0.0% of their mean size). Going from the one k-point to the mesh moved 1309 barriers of voids and vacancies by a mean of 0.05 eV (5% of their mean size), and a 3×3×3 mesh then moved 16 voids' barriers by a mean of 0.02 eV (1% of their mean size). VASP's r²SCAN, on the same structures, differed from 23 barriers by a mean of 0.005 eV (0.5% of their mean size). The test of a top's order left 13 voids' barriers unchanged, 12 of them in metallic glasses. Three more, in trial cells of nitrides, gave no comparison, as the repeat found a lower start. No larger cell was tried.", "the_host": {"cells": "3 periodic cells with no surface, chosen from four or five for a low energy and no strong Bragg peak, though so small a cell can be partly ordered or demixed. Learned potentials quenched them from the melt (NEP89, under 1 GPa, at about 9, 30 and 100 K/ps), with springs to keep hot anions from pairing. The learned PET-MAD-S 1.6 annealed each briefly and kept whichever of 750 or more local disturbances, swaps of unlike atoms among them, lowered it, and r²SCAN relaxed it to about zero stress. Such a glass can still settle further, and a deposited film can be more porous, less pure or crystalline.", "atoms_in_a_cell": {"N": 33, "Si": 22, "Ta": 55}, "in_r²SCAN_without_spin": {"density_g_cm3": 12.28, "one_cell's_rough_bulk_modulus_GPa": 220, "states_at_the_Fermi_level_per_eV_and_atom": 0.37, "mean_Bader_charges_e": {"N": -1.72, "Si": -0.85, "Ta": 1.37}}}, "over_the_hops": {"on_Ta_sites": {"substitution_energy_eV": {"count": 4, "mean": {"r²SCAN": 1.66, "PBEsol": 1.45, "RPBE": 1.43}, "r²SCAN's_range": [1.03, 2.18], "r²SCAN's_standard_error": 0.24, "methods'_agreement_beyond_0.05_eV": {"on_each_member's_sign": {"agree": 4, "disagree": 0}, "on_each_pair's_order": {"agree": 6, "disagree": 0}}}, "binding_to_the_vacancy_eV": {"count": 2, "mean": {"r²SCAN": 0.2, "PBEsol": 0.17, "RPBE": 0.15}, "r²SCAN's_range": [-0.02, 0.41], "r²SCAN's_standard_error": 0.22, "methods'_agreement_beyond_0.05_eV": {"on_each_member's_sign": {"agree": 1, "disagree": 0, "too_close_to_tell": 1}, "on_each_pair's_order": {"agree": 1, "disagree": 0}}}, "barrier_eV": {"count": 3, "mean": {"r²SCAN": 0.94, "PBEsol": 0.98, "RPBE": 0.8}, "r²SCAN's_range": [0.45, 1.52], "r²SCAN's_standard_error": 0.31, "methods'_agreement_beyond_0.05_eV": {"on_each_member's_sign": {"agree": 3, "disagree": 0}, "on_each_pair's_order": {"agree": 3, "disagree": 0}}}, "activation_over_the_host's_own_atom_eV": {"count": 2, "mean": {"r²SCAN": -1.33, "PBEsol": -1.47, "RPBE": -1.27}, "r²SCAN's_range": [-1.74, -0.93], "r²SCAN's_standard_error": 0.41, "methods'_agreement_beyond_0.05_eV": {"on_each_member's_sign": {"agree": 2, "disagree": 0}, "on_each_pair's_order": {"agree": 1, "disagree": 0}}}}}, "hops": [{"hop": 1, "cell": 1, "between_sites_of": "Ta", "no_barrier": "Beside this guest, a host atom (Si) moved into the vacancy, so the guest doesn't make this hop.", "no_binding": "The vacancy didn't stay open beside this guest.", "substitution_energy_eV": {"r²SCAN": 1.84, "RPBE": 1.61}, "barrier_of_the_host's_own_atom_eV": {"r²SCAN": 1.83, "PBEsol": 1.65, "RPBE": 1.61}, "vacancy's_formation_energy_with_no_guest_eV": {"r²SCAN": 1.97, "PBEsol": 2.22, "RPBE": 1.62}, "in_r²SCAN": {"with_no_vacancy": {"distance_from_the_site_Å": 0.1, "neighbours": {"N": {"count": 2, "shortest_Å": 1.8, "mean_Å": 1.82}, "Si": {"count": 1, "shortest_Å": 2.45, "mean_Å": 2.45}, "Ta": {"count": 5, "shortest_Å": 2.66, "mean_Å": 2.84}}, "charge_e": 1.14, "volume_Å³": 10.5, "moment_μB": 0.0}, "at_the_start": {"neighbours": {"N": {"count": 2, "shortest_Å": 1.78, "mean_Å": 1.8}, "Si": {"count": 1, "shortest_Å": 2.51, "mean_Å": 2.51}, "Ta": {"count": 4, "shortest_Å": 2.68, "mean_Å": 2.91}}, "charge_e": 1.32, "volume_Å³": 10.8, "moment_μB": 0.0, "atoms_near": "N -1.29 0.77 -0.96; N 1.26 1.24 0.41; Si -0.34 -1.08 2.24; Ta 0.53 -2.63 -0.09; Si -2.05 -1.86 0.45; Ta 0.10 1.59 2.33; Ta -2.12 1.92 0.60; Si 2.81 -1.32 0.01; Ta 2.85 1.11 -0.94; Ta -0.69 2.38 -2.25; Si 0.03 -1.01 -3.25; Ta 0.97 3.35 0.24; Ta -3.38 -0.11 -1.12; N -0.97 3.44 -0.39"}}}, {"hop": 2, "cell": 1, "between_sites_of": "Ta", "doubts": ["Some of these results are doubtful; see the notes after them."], "barrier_eV": {"r²SCAN": 0.84, "PBEsol": 0.6, "RPBE": 0.64}, "end_over_start_eV": {"r²SCAN": 0.2, "PBEsol": 0.34, "RPBE": 0.18}, "substitution_energy_eV": {"r²SCAN": 2.18, "PBEsol": 1.91, "RPBE": 1.87}, "binding_to_the_vacancy_eV": {"r²SCAN": 0.41, "PBEsol": 0.34, "RPBE": 0.37}, "activation_over_the_host's_own_atom_eV": {"r²SCAN": -1.74, "PBEsol": -1.92, "RPBE": -1.68}, "barrier_of_the_host's_own_atom_eV": {"r²SCAN": 2.17, "PBEsol": 2.18, "RPBE": 1.96}, "vacancy's_formation_energy_with_no_guest_eV": {"r²SCAN": 1.05, "PBEsol": 1.35, "RPBE": 0.87}, "log10_of_the_hop's_rate_per_s": {"100 °C": {"r²SCAN": 1.5, "PBEsol": 4.8, "RPBE": 4.2, "spread": 3.3}, "400 °C": {"r²SCAN": 6.8, "PBEsol": 8.6, "RPBE": 8.3, "spread": 1.8}}, "in_r²SCAN": {"with_no_vacancy": {"distance_from_the_site_Å": 0.3, "neighbours": {"N": {"count": 1, "shortest_Å": 1.82, "mean_Å": 1.82}, "Si": {"count": 1, "shortest_Å": 2.48, "mean_Å": 2.48}, "Ta": {"count": 5, "shortest_Å": 2.78, "mean_Å": 3.05}}, "charge_e": 0.52, "volume_Å³": 14.4, "moment_μB": 0.0}, "at_the_start": {"neighbours": {"N": {"count": 1, "shortest_Å": 1.83, "mean_Å": 1.83}, "Si": {"count": 2, "shortest_Å": 2.46, "mean_Å": 2.54}, "Ta": {"count": 4, "shortest_Å": 2.77, "mean_Å": 3.0}}, "charge_e": 0.5, "volume_Å³": 15.4, "moment_μB": 0.0}, "at_the_top": {"neighbours": {"N": {"count": 1, "shortest_Å": 2.13, "mean_Å": 2.13}, "Si": {"count": 3, "shortest_Å": 2.3, "mean_Å": 2.51}, "Ta": {"count": 4, "shortest_Å": 2.81, "mean_Å": 3.01}}, "charge_e": 0.28, "volume_Å³": 15.2, "moment_μB": 0.0, "atoms_near": "N 1.69 1.26 -0.29; Si -1.43 1.58 0.87; Si -1.66 -1.27 -1.57; Si 0.17 -1.09 2.38; Ta -1.65 1.39 -1.79; Ta -1.19 -2.53 0.66; N 0.44 1.24 -2.71; N 1.33 -1.41 -2.33; Ta 1.04 2.65 1.22; Si 1.32 -2.80 0.22; Ta 2.46 0.32 -2.11; Ta -3.39 -0.24 0.13; Ta 1.03 2.82 -1.65; Si 1.68 0.88 3.05"}, "moving_most_across_the_top": "the guest", "at_the_end": {"neighbours": {"Si": {"count": 3, "shortest_Å": 2.27, "mean_Å": 2.33}, "Ta": {"count": 3, "shortest_Å": 2.61, "mean_Å": 2.71}}, "charge_e": -0.51, "volume_Å³": 17.7, "moment_μB": 0.0}, "jump_Å": 3.52, "neighbours_left_behind": 6, "other_atoms_that_moved_over_1_Å": [], "band": [[0.0, 0.0], [0.8, 0.32], [0.8, 0.36], [0.61], [2.4, 0.71], [3.0, 0.81], [3.4, 0.31], [3.5, 0.21]], "other_bands'_tops_eV": ["0.82"], "moved_with_spin": false, "rise_in_the_cell's_pressure_from_start_to_top_GPa": 0.26, "estimated_change_at_a_relaxed_volume_eV": {"barrier": 0.0}}, "notes_on_the_results": {"doubts": ["At the end, the guest lies over 1 Å from its place in the hop of the host's own atom."]}}, {"hop": 3, "cell": 2, "between_sites_of": "Ta", "doubts": ["Some of these results are doubtful; see the notes after them."], "barrier_eV": {"r²SCAN": 0.45, "PBEsol": 0.44, "RPBE": 0.37}, "end_over_start_eV": {"r²SCAN": 0.41, "PBEsol": 0.62, "RPBE": 0.45}, "substitution_energy_eV": {"r²SCAN": 1.58, "PBEsol": 1.49, "RPBE": 1.36}, "binding_to_the_vacancy_eV": {"r²SCAN": -0.02, "PBEsol": 0.0, "RPBE": -0.06}, "activation_over_the_host's_own_atom_eV": {"r²SCAN": -0.93, "PBEsol": -1.02, "RPBE": -0.86}, "barrier_of_the_host's_own_atom_eV": {"r²SCAN": 1.39, "PBEsol": 1.46, "RPBE": 1.3}, "vacancy's_formation_energy_with_no_guest_eV": {"r²SCAN": 1.2, "PBEsol": 1.54, "RPBE": 0.99}, "log10_of_the_hop's_rate_per_s": {"100 °C": {"r²SCAN": 6.9, "PBEsol": 6.9, "RPBE": 7.9, "spread": 1.0}, "400 °C": {"r²SCAN": 9.8, "PBEsol": 9.8, "RPBE": 10.4, "spread": 0.6}}, "in_r²SCAN": {"with_no_vacancy": {"distance_from_the_site_Å": 0.6, "neighbours": {"N": {"count": 1, "shortest_Å": 1.78, "mean_Å": 1.78}, "Si": {"count": 2, "shortest_Å": 2.49, "mean_Å": 2.5}, "Ta": {"count": 5, "shortest_Å": 2.56, "mean_Å": 2.9}}, "charge_e": 0.63, "volume_Å³": 12.6, "moment_μB": 0.0}, "at_the_start": {"neighbours": {"N": {"count": 2, "shortest_Å": 1.84, "mean_Å": 2.0}, "Si": {"count": 3, "shortest_Å": 2.44, "mean_Å": 2.48}, "Ta": {"count": 1, "shortest_Å": 2.84, "mean_Å": 2.84}}, "charge_e": 1.01, "volume_Å³": 12.9, "moment_μB": 0.0, "atoms_near": "N 0.76 -1.57 -0.57; N -0.84 1.87 0.68; Si 0.71 -0.15 2.33; Si 0.18 1.15 -2.17; Si -1.76 -0.22 -1.80; Ta -2.63 0.86 0.65; N 2.79 0.49 -0.69; Ta 2.77 1.26 1.20; Ta 2.62 -1.32 -1.60; Ta -0.50 -2.62 -2.02; N 1.93 2.99 0.33"}, "at_the_top": {"neighbours": {"N": {"count": 2, "shortest_Å": 1.78, "mean_Å": 1.97}, "Si": {"count": 2, "shortest_Å": 2.5, "mean_Å": 2.58}, "Ta": {"count": 3, "shortest_Å": 2.83, "mean_Å": 2.91}}, "charge_e": 1.08, "volume_Å³": 12.7, "moment_μB": 0.0}, "moving_most_across_the_top": "N, 2.2 Å from the guest", "at_the_end": {"neighbours": {"N": {"count": 2, "shortest_Å": 1.8, "mean_Å": 1.81}, "Si": {"count": 1, "shortest_Å": 2.5, "mean_Å": 2.5}, "Ta": {"count": 3, "shortest_Å": 2.87, "mean_Å": 2.9}}, "charge_e": 1.36, "volume_Å³": 11.7, "moment_μB": 0.0}, "jump_Å": 1.58, "neighbours_left_behind": 4, "other_atoms_that_moved_over_1_Å": [], "band": [[0.0, 0.0], [0.3, 0.15], [0.8, 0.38], [1.3, 0.28], [0.52], [0.49], [0.4]], "moved_with_spin": false, "rise_in_the_cell's_pressure_from_start_to_top_GPa": 0.17, "estimated_change_at_a_relaxed_volume_eV": {"barrier": 0.0}}, "notes_on_the_results": {"doubts": ["The end lies under 0.05 eV below the top, on the band or in the single points, so the guest may fall straight back."]}}, {"hop": 4, "cell": 3, "between_sites_of": "Ta", "no_binding": "Beside the vacancy the guest led to an arrangement that is lower for the host's own atom too, and that gain would count as binding.", "barrier_eV": {"r²SCAN": 1.52, "PBEsol": 1.89}, "end_over_start_eV": {"r²SCAN": 0.96, "PBEsol": 1.43, "RPBE": 0.89}, "substitution_energy_eV": {"r²SCAN": 1.03, "PBEsol": 0.79, "RPBE": 0.87}, "barrier_of_the_host's_own_atom_eV": {"r²SCAN": 1.68, "PBEsol": 1.61, "RPBE": 1.57}, "log10_of_the_hop's_rate_per_s": {"100 °C": {"r²SCAN": -7.6, "PBEsol": -12.6, "RPBE": -5.7, "spread": 6.9}, "400 °C": {"r²SCAN": 1.8, "PBEsol": -1.0, "RPBE": 2.8, "spread": 3.8}}, "in_r²SCAN": {"with_no_vacancy": {"distance_from_the_site_Å": 0.6, "neighbours": {"N": {"count": 2, "shortest_Å": 1.87, "mean_Å": 1.87}, "Si": {"count": 1, "shortest_Å": 2.62, "mean_Å": 2.62}, "Ta": {"count": 5, "shortest_Å": 2.74, "mean_Å": 2.87}}, "charge_e": 0.91, "volume_Å³": 12.6, "moment_μB": 0.0}, "at_the_start": {"neighbours": {"N": {"count": 2, "shortest_Å": 1.85, "mean_Å": 1.85}, "Si": {"count": 1, "shortest_Å": 2.51, "mean_Å": 2.51}, "Ta": {"count": 3, "shortest_Å": 2.68, "mean_Å": 2.7}}, "charge_e": 1.03, "volume_Å³": 12.2, "moment_μB": 0.0, "atoms_near": "N 0.56 1.73 0.33; N 0.19 0.20 -1.84; Si 0.47 -0.41 2.43; Ta 1.07 -2.37 0.66; Ta -1.22 1.65 -1.77; Ta 2.17 -0.37 -1.58; Si -1.53 -2.44 0.69; Si -2.93 -0.56 -0.31; Ta -0.05 2.20 2.44; Ta 2.51 1.90 1.04; N -1.70 2.96 -0.36; N 3.52 0.42 -0.05"}, "at_the_top": {"neighbours": {"Si": {"count": 2, "shortest_Å": 2.34, "mean_Å": 2.5}, "Ta": {"count": 2, "shortest_Å": 2.6, "mean_Å": 2.63}}, "charge_e": -0.17, "volume_Å³": 19.4, "moment_μB": 0.0, "atoms_near": "Si -1.34 -1.89 -0.36; Ta 0.64 1.49 -2.03; Ta -0.44 0.11 2.62; Si -0.54 -0.79 -2.49; N -0.36 2.01 1.92; Si 0.59 -2.88 0.36; N 2.11 0.25 -2.30; N 0.38 3.11 -0.76; Si -2.58 2.04 -0.28; Si 2.74 -0.38 1.98; N 2.78 1.98 0.08; Ta 1.91 2.16 2.07"}, "moving_most_across_the_top": "the guest", "at_the_end": {"neighbours": {"Si": {"count": 2, "shortest_Å": 2.36, "mean_Å": 2.41}, "Ta": {"count": 4, "shortest_Å": 2.63, "mean_Å": 2.77}}, "charge_e": -0.49, "volume_Å³": 19.3, "moment_μB": 0.0}, "jump_Å": 3.07, "neighbours_left_behind": 5, "other_atoms_that_moved_over_1_Å": ["Si 1.3"], "band": [[0.0, 0.0], [0.8, 0.14], [1.2, -0.03], [1.2, -0.04], [1.1, 0.08], [1.1, 0.66], [1.3, 0.86], [2.0], [2.7, 1.2], [3.1, 0.91]], "band's_warnings": ["neb_end_point"], "other_bands'_tops_eV": ["1.60"], "moved_with_spin": false, "rise_in_the_cell's_pressure_from_start_to_top_GPa": 1.77, "estimated_change_at_a_relaxed_volume_eV": {"barrier": 0.03}}}], "run_times": ["r²SCAN relaxations and elastic bands in our DFT code, for a hop into a vacancy, 4 runs (109 atoms): 32 to 40 s each on one H200.", "searches for lower electronic states, and single points in r²SCAN, PBEsol and RPBE, in our DFT code, 7 runs (109 to 110 atoms): 40 to 133 s each on one H200.", "a search for paths on the learned potential PET-MAD-S 1.6, 4 runs (109 atoms): 440 to 728 s each on 4 vCPUs (AMD EPYC).", "r²SCAN relaxations and elastic bands in our DFT code, for a hop into a vacancy, 4 runs (109 atoms): 727 to 4,491 s each on 16 vCPUs (AMD EPYC 9755, Intel Xeon).", "searches for lower electronic states, and single points in r²SCAN, PBEsol and RPBE, in our DFT code, 9 runs (109 to 110 atoms): 943 to 6,049 s each on 16 vCPUs (AMD EPYC, AMD EPYC 9755, Intel Xeon).", "r²SCAN relaxations in our DFT code, of a guest on the host's site, 4 runs (110 atoms): 255 to 317 s each on 8 vCPUs (AMD EPYC).", "r²SCAN relaxation of an element's crystal in our DFT code, 2 runs (1 to 2 atoms): 6 to 11 s each on 8 vCPUs (AMD EPYC).", "PBEsol relaxation of an element's crystal in our DFT code, 2 runs (1 to 2 atoms): 5 to 8 s each on 8 vCPUs (AMD EPYC).", "RPBE relaxation of an element's crystal in our DFT code, 2 runs (1 to 2 atoms): 6 to 9 s each on 8 vCPUs (AMD EPYC)."]}